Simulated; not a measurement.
{"formula": "SnH3SBr3", "space_group": "Pmc2_1", "property": "relaxed structure and formation energy", "method": {"name": "r²SCAN+rVV10", "program": "dft"}, "notes": ["The values with spin–orbit coupling rest on a further run, with no atom moved. All the others leave it out.", "The hull is built from a list of measured and predicted phases of these elements, in the same method. Most of those were relaxed by a learned potential and then loosely by DFT, which in a few left the potential's cell as it was.", "The formation energy leaves out zero-point energy, which matters with so much hydrogen.", "A label such as H1 counts that element's sites, in the structure's order.", "Our list of phases has no other structure of this formula, so none was compared.", "With spin–orbit coupling a gap in r²SCAN+rVV10 is usually too narrow, so it needn't be nearer the real one than the gap without."], "caution": "Some of these results are doubtful; see the notes after them.", "structure": {"cell": {"a": 5.836, "b": 7.977, "c": 8.112}, "sites": [["Sn", "2a", 0, 0.222, 0], ["H", "2b", 0.5, 0.2393, 0.2668], ["H", "4c", 0.3274, 0.4188, 0.3811], ["S", "2b", 0.5, 0.3104, 0.424], ["Br", "2a", 0, 0.0874, 0.348], ["Br", "2a", 0, 0.4479, 0.7243], ["Br", "2b", 0.5, 0.2154, 0.9949]], "relaxed_in": "r²SCAN+rVV10", "before_relaxation": {"source": "a calculated one from the Alexandria database", "space_group": "Pc", "cell": {"a": 6.166, "b": 8.262, "c": 8.668, "beta": 93.02}, "sites": [["Sn", "2a", 0, 0.2285, 0], ["H", "2a", 0.2321, 0.3869, 0.6192], ["H", "2a", 0.505, 0.283, 0.7048], ["H", "2a", 0.5139, 0.4483, 0.5314], ["S", "2a", 0.4103, 0.3027, 0.5565], ["Br", "2a", 0.0209, 0.4675, 0.2425], ["Br", "2a", 0.5479, 0.2668, 0.9724], ["Br", "2a", 0.9879, 0.0355, 0.6902]]}}, "values": {"formation_energy_eV_per_atom": -0.445, "energy_above_hull_meV_per_atom": 25, "cohesive_energy_eV_per_atom": 2.69, "band_gap_eV": 1.09, "gap_is_direct": true, "least_direct_gap_eV": 1.09, "density_g_per_cm3": 3.46, "volume_Å3_per_atom": 23.6, "magnetic_order": "none", "formation_energy_with_spin_orbit_eV_per_atom": -0.44, "band_gap_with_spin_orbit_eV": 0.92, "least_direct_gap_with_spin_orbit_eV": 0.94, "dimensions_of_bonding": 3, "is_polar": true, "nearest_neighbours_Å": {"H–S": 1.37, "H–Br": 2.21, "Sn–Br": 2.76}, "neighbours": {"Sn": "6 Br at 2.76 to 3.20 Å [SnBr₆ octahedron, uneven bonds, angles 76 to 102°]", "H1": "1 S at 1.40 Å, facing 1 Br at 2.21 Å (S–H···Br 161°)", "H2": "1 S at 1.37 Å, facing 1 Br at 2.53 Å (S–H···Br 161°)", "S": "3 H (2 at 1.37 and 1 at 1.40 Å)", "Br1": "2 Sn at 2.76 and 3.02 Å (137° apart)", "Br2": "2 H at 2.53 Å (bonded to other atoms) and 2 Sn at 2.87 and 3.20 Å (Sn–Br–Sn 163°)", "Br3": "1 H at 2.21 Å (bonded to another atom) and 2 Sn at 2.92 Å (Sn–Br–Sn 177°)"}, "lowest_mixture_of_other_formulas": [{"formula": "H3SBr", "space_group": "R3m", "share_of_atoms": 0.625, "formation_energy_eV_per_atom": -0.253, "structure_is_from": "OQMD"}, {"formula": "SnBr2", "space_group": "Pnma", "share_of_atoms": 0.375, "formation_energy_eV_per_atom": -0.832, "structure_is_from": "the Materials Project"}], "energy_above_that_mixture_meV_per_atom": 25}, "notes_on_the_results": {"notes": ["DFT reaches this structure both by itself and after a learned potential has taken the relaxation's first steps. No distortion of lower symmetry was looked for, except any that an order of spins or orbitals brings, so the crystal may be unstable against one.", "The crystal's relaxation began in space group Pc with 16 atoms in the primitive cell, and ended within 0.03 Å of the higher symmetry of space group Pmc2_1.", "Through its 6 Br, Sn shares corners with 6 Sn (Sn–Br–Sn 137 to 177°). That count leaves out S.", "The crystal's strongest bonds, judged by their lengths, formed chains before its relaxation, and now form a three-dimensional network. A bond that joins them, Sn–Br, has shortened from 3.41 to 2.92 Å.", "The formation energy is relative to grey Sn, H₂ molecules, orthorhombic S₈ and solid Br₂.", "No moments survive from a start with parallel spins.", "The band gap is direct, at the zone-boundary point k = (0.5, 0, 0). Here k is in the reciprocal axes of the conventional cell.", "At its size, the gap in r²SCAN+rVV10 is typically 20 to 40% too narrow, by our tests, and can be under half the real one."], "on_the_method": {"known_error": "On compounds with a large volume per atom in our tests, it missed measured formation enthalpies by 0.06 eV per atom and volumes by 1.7% on average. Its competing phases and elements may have used any of our builds. Put on one zero, their energies agreed within 0.13 meV per atom in nine of ten, but about one magnetic run in fifty ended in another state."}}, "run_times": {"relaxation_and_ground_state": ["The learned potential PET-MAD, first guess at the structure, which DFT may not use (16 atoms): 12 s on 4 vCPUs (AMD EPYC).", "r²SCAN+rVV10 single point, 2 runs (16 atoms): 17 s (16 k-points) and 43 s (24 k-points, spin-polarised) on 4 vCPUs (Intel Xeon).", "r²SCAN+rVV10 single point (16 atoms, 24 k-points, spin-polarised): 5 s on 16 vCPUs (AMD EPYC).", "r²SCAN+rVV10 relaxation, 7 runs (16 atoms): from 4 s (24 k-points, 2 steps) to 49 s (112 k-points, 10 steps) on 16 vCPUs, summing to 2.2 min.", "r²SCAN+rVV10 single point with band energies (16 atoms, 24 k-points, bands at 71 k-points): 16 s on 16 vCPUs (Intel Xeon).", "r²SCAN+rVV10 single point with band energies (16 atoms, 24 k-points, bands at 5 k-points): 28 s on 4 vCPUs (Intel Xeon).", "r²SCAN+rVV10+SOC single point with band energies, 2 runs (16 atoms, 16 k-points): 17 s (bands at 12 k-points) and 18 s (with a search for the band edges over many further k-points) on 16 vCPUs (Intel Xeon).", "Together these used 56 vCPU-minutes."]}}